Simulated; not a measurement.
{"formula": "Cs4TlNp3O12", "space_group": "I4/mmm", "property": "orbital make-up of the electronic states", "method": {"name": "r²SCAN+U (U = 1 eV on Np), with Löwdin's projections of the states", "program": "dft", "known_error": "We haven't tested it with a U on an f shell, and without a U another choice of orbitals often changes a share by 10 to 60% of itself, and typically moves a centre by 0.1 eV, or by 0.3 for an early metal's d and 0.7 for a metal's p."}, "notes": ["The DFT code projects the states on free atoms' orbitals, made orthogonal by Löwdin's method, and our own script averages over energy, so counts and shares are approximate.", "A shell's centre is the mean energy of the middle 80% of its filled states, over all its element's atoms, and its marks are the means around their 10% and 90% points. Its count includes its share of the bonds, so a formally empty shell has one too.", "What a shell has below the lowest energy that is counted, as in the 2s bands of N, O and F, is left out, so its count can be short.", "Energies are from the valence-band top, and states are counted down to −12 eV, or −17 for Cs 5p and Tl 6s. A shell may have gaps between its marks, so its centre is a mean and needn't be a level. Weight in a distant band can pull a mark far out, and the centre too.", "The U lowers the filled states of the shell that it acts on and raises the empty ones, so these figures depend on its size.", "In reality the 5f states of Np are much changed by spin–orbit coupling and by correlation, which are left out, so their figures are only a rough guide.", "The shares of the highest filled and the lowest empty state are means over any states that are degenerate with them. Those within 0.3 eV can differ, since a flatter band nearby can outweigh that state.", "The rest of the states lies in shells that aren't named, such as most elements' outer s, or in no orbital, as between the atoms. Most metals' empty p shells aren't projected on, so their neighbours' counts and shares take in part of that weight.", "The empty d shell of Cs isn't projected on, so the other atoms' shares take in part of that weight.", "The d shell of Np is wide enough to take in part of the neighbours' states, so its weight in the filled states can be too high.", "These states are calculated without spin–orbit coupling, which would split Cs 5p and Tl 6p.", "The remaining notes are on the crystal's structure and ground state.", "The ground state's moments on neptunium are the spins alone, without the orbital moments that spin–orbit coupling brings. The real moments on neptunium, and their order, may be quite different, or they may vanish.", "With spin–orbit coupling a gap in r²SCAN+U is usually too narrow, so it needn't be nearer the real one than the gap without.", "r²SCAN+U can choose the wrong magnetic order, or give one to a crystal that really has none.", "With a U, an order of the f orbitals can distort a crystal far more than it really does."], "caution": "The crystal's structure or ground state is in some doubt; see the notes after the results.", "structure": {"cell": {"a": 8.99, "c": 8.946}, "sites": [["Cs", "8f", 0.25, 0.25, 0.25], ["Tl", "2a", 0, 0, 0], ["Np", "2b", 0, 0, 0.5], ["Np", "4c", 0, 0.5, 0], ["O", "4d", 0, 0.5, 0.25], ["O", "4e", 0, 0, 0.294], ["O", "8i", 0.2961, 0, 0], ["O", "8j", 0.2598, 0.5, 0]], "relaxed_in": "r²SCAN+U (U = 1 eV on Np)", "starting_structure": "a calculated one from the Alexandria database"}, "values": {"filled_shells": {"Cs 5p": {"electrons_per_atom": 5.9, "centre_eV": -6.39, "lower_mark_eV": -6.7, "upper_mark_eV": -4.6}, "Tl 6s": {"electrons_per_atom": 1.8, "centre_eV": -2.67, "lower_mark_eV": -5.6, "upper_mark_eV": -0.1}, "Tl 6p": {"electrons_per_atom": 0.6, "centre_eV": -3.91, "lower_mark_eV": -6.7, "upper_mark_eV": -1.5}, "Np 6d": {"electrons_per_atom": 1.7, "centre_eV": -3.19, "lower_mark_eV": -5.9, "upper_mark_eV": -1.4}, "Np 5f": {"electrons_per_atom": 3.6, "centre_eV": -1.66, "lower_mark_eV": -3.0, "upper_mark_eV": -0.3}, "O 2p": {"electrons_per_atom": 4.6, "centre_eV": -2.04, "lower_mark_eV": -3.9, "upper_mark_eV": -0.3}}, "shares_within_0.3_eV_of_the_valence_band_top_percent": {"O 2p": 75, "Np 5f": 11, "Tl 6s": 6, "Np 6d": 1, "the rest": 6}, "shares_within_0.3_eV_of_the_conduction_band_bottom_percent": {"Np 5f": 98, "O 2p": 1, "the rest": 1}, "shares_of_the_highest_filled_state_percent": {"O 2p": 68, "Np 5f": 17, "Tl 6s": 6, "Np 6d": 1, "the rest": 8}, "shares_of_the_lowest_empty_state_percent": {"Np 5f": 100}}, "ground_state": {"method": "r²SCAN+U", "program": "dft", "energy_above_hull_meV_per_atom": 47, "magnetic_order": "antiferromagnetic"}, "notes_on_the_results": {"notes": ["The highest energy at which Cs 5p holds most of the states is −6.02 eV, and the next band begins 0.40 eV above that.", "The remaining notes are on the crystal's structure and ground state.", "The crystal's relaxation began in space group Im-3m with 20 atoms in the primitive cell, and didn't keep that symmetry.", "The electrons with a U may settle in several states, and this is the lowest that a search found in this cell."]}, "run_times": {"this_property": ["r²SCAN+U single point with density of states (20 atoms, 4×4×4 k-mesh, 9×9×9 k-mesh for the density of states, spin-polarised): 3.3 min on 16 vCPUs (Intel Xeon)."]}}